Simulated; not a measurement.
{"formula": "CrRh6Ga", "space_group": "P4/mmm", "property": "electric field gradients and quadrupole couplings", "method": {"name": "r²SCAN", "program": "dft", "known_error": "In our tests on 74 crystals, none a known magnet or with a U, 83 quadrupole couplings lay typically 10% from the measured ones, but small ones can be far off, and in four salts with nearly degenerate d orbitals Fe's Mössbauer splittings were mostly 1.6 to 3 times too large."}, "notes": ["The gradients are for atoms at rest. Vzz is the tensor's principal value of largest size. A coupling is the size of eQVzz/h, for the isotope's tabulated quadrupole moment Q (Stone, IAEA, INDC(NDS)-0833, 2021). A site's number counts its element's sites in the structure's order.", "The gradients are those of the magnetic state, whose order, uneven filling of the orbitals or slight distortion can give a site a gradient or an asymmetry that the structure's symmetry forbids. Where it makes a site's atoms differ, the largest is given. An NQR line leaves out the hyperfine field of that order, which would split it.", "The remaining notes are on the crystal's structure and ground state.", "r²SCAN puts the magnetic metals Cr, Fe and Co too low in energy beside many of their compounds, so one that has been made can seem unstable, most of all where that element is among its competing phases.", "r²SCAN can give a metal moments that are too large, or that the real one lacks, and can choose the wrong order."], "caution": "Some of these results are doubtful; see the notes after them.", "values": {"sites": {"Cr": {"Vzz_1e21_V_per_m2": -1.02, "asymmetry": 0.0, "isotope": "53Cr", "quadrupole_coupling_size_MHz": 3.69, "highest_NQR_line_MHz": 1.85}, "Rh1": {"Vzz_1e21_V_per_m2": -4.62, "asymmetry": 0.0}, "Rh2": {"Vzz_1e21_V_per_m2": -2.51, "asymmetry": 0.0}, "Rh3": {"Vzz_1e21_V_per_m2": -2.79, "asymmetry": 0.03}, "Ga": {"Vzz_1e21_V_per_m2": 0.57, "asymmetry": 0.0, "Vzz_axis": "along c", "isotope": "69Ga", "quadrupole_coupling_size_MHz": 2.35, "highest_NQR_line_MHz": 1.17}}}, "structure": {"cell": {"a": 3.789, "c": 7.581}, "sites": [["Cr", "1a", 0, 0, 0], ["Rh", "1c", 0.5, 0.5, 0], ["Rh", "1d", 0.5, 0.5, 0.5], ["Rh", "4i", 0, 0.5, 0.2444], ["Ga", "1b", 0, 0, 0.5]], "relaxed_in": "r²SCAN", "starting_structure": "a calculated one from the Alexandria database"}, "ground_state": {"method": "r²SCAN", "program": "dft", "energy_above_hull_meV_per_atom": 24, "magnetic_order": "antiferromagnetic"}, "notes_on_the_results": {"notes": ["By Löwdin's projections, Ga's p orbital along the axis of Vzz holds 0.79 electrons, and the two across it 0.76 each on average. These counts move charge from anions to cations, so they compare only between sites with like neighbours, and to about 0.03 electron. In our tests an imbalance of under 0.2 electron followed the gradient poorly.", "At Cr, Rh1, Rh2 and Rh3, a coarser mesh of k-points may change the gradient by up to a quarter, or by 0.04 × 10²¹ V/m² where it is small."]}, "run_times": {"this_property": ["r²SCAN single point with electric field gradients, 2 runs (16 atoms, spin-polarised): 32 s (392 k-points) and 34 s (864 k-points) on 16 vCPUs (AMD EPYC).", "r²SCAN single point (16 atoms, 392 k-points, spin-polarised): 36 s on 16 vCPUs (AMD EPYC).", "Together these used 27 vCPU-minutes."]}}